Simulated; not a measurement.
{"formula": "ScRh3", "space_group": "Pm-3m", "property": "relaxed structure and ground state", "method": {"name": "r²SCAN+D4", "program": "dft", "in_general": "The crystal is relaxed with density functional theory in a plane-wave PAW code, using r²SCAN+D4, with spin. That is r²SCAN, a meta-GGA functional, with the D4 correction for dispersion forces. DFT starts from a learned potential's guess (PET-MAD or PET-OMat) where that lies near the starting structure, and from the starting structure too where the guess goes far. A few collinear magnetic orders are tried wherever a moment survives, and the relaxation keeps the starting symmetry unless such an order lowers it. All this is at 0 K, for perfectly ordered crystals, without zero-point energy, spin–orbit coupling or a Hubbard U. D4 adds an attraction between pairs of atoms, whose strength goes by their elements, their numbers of neighbours and their estimated charges, and a term for triples. For many elements the pairs' strength can change abruptly with the number of neighbours, which put steps of up to 40 meV per atom in the energies of their measured crystals as we scaled the cells. Such steps turned up with Be, Na, Mg, K, Ca, Cr, Mn, Fe, Co, Ni, Rb, Sr, Tc, Ru, Pd, In, Sn, Cs, Ba, Eu, Re, Os, Tl and Pb, though seldom with some of them. Smaller ones, of up to about 7 meV per atom, also turned up with some of the other elements, most often Mo and W."}, "values": {"volume_Å3_per_atom": 14.63, "density_g_per_cm3": 10.03, "formation_energy_eV_per_atom": -0.645, "band_gap_eV": 0.0, "magnetic_order": "none"}, "structure": {"cell": {"a": 3.883}, "sites": [["Sc", "1a", 0, 0, 0], ["Rh", "3c", 0, 0.5, 0.5]], "relaxed_in": "r²SCAN+D4", "starting_structure": "a measured one from the Crystallography Open Database", "before_relaxation": {"space_group": "Pm-3m", "cell": {"a": 3.9}, "sites": [["Sc", "1a", 0, 0, 0], ["Rh", "3c", 0, 0.5, 0.5]]}}, "measured": ["Measured at an unlisted temperature: a = 3.900 Å (Dwight et al., Acta Crystallographica 14, 75, 1961; COD 2310176). The relaxed volume is 1.3% smaller."], "notes_on_the_results": {"notes": ["Relaxed ScRh₃: space group Pm-3m, 4 atoms in the primitive cell, 14.63 Å³ per atom, 10.03 g/cm³", "Neighbours: Sc has 12 Rh at 2.75 Å [cuboctahedron]. Rh has 4 Sc at 2.75 Å and 8 Rh at 2.75 Å [cuboctahedron]. The shortest Sc–Sc distance is 3.88 Å.", "Formation energy: −0.645 eV per atom, from hcp Sc (space group P6_3/mmc, ferromagnetic in r²SCAN+D4, unlike the real metal; the moments lower it by about 40 meV per atom) and fcc Rh (space group Fm-3m).", "Magnetism: no moments. No lower state came from starting with parallel or opposed spins.", "Band gap (r²SCAN+D4): none, so it is a metal. The density of states at the Fermi level, averaged over about 0.1 eV, is 0.86 per eV per atom."]}, "run_times": {"this_calculation": ["r²SCAN+D4 single point, 16 runs: from 6 s (4 atoms, 686 k-points, light settings) to 55 s (8 atoms, 432 k-points, spin-polarised, light settings) on 4 vCPUs (Intel Xeon), summing to 4.3 min.", "r²SCAN+D4 relaxation, 2 runs (4 atoms): 8 s (686 k-points, 5 steps) and 27 s (3,456 k-points, 4 steps) on 4 vCPUs (Intel Xeon).", "r²SCAN+D4 single point with band energies (4 atoms, 686 k-points, bands at 140 k-points): 10 s on 4 vCPUs (Intel Xeon).", "Together these used 20 vCPU-minutes."]}}